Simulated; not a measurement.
{"formula": "BaCaAsF", "space_group": "P4/nmm", "property": "band gap", "method": {"name": "HSE06, without phonons or spin–orbit coupling, but for the values that name the coupling", "program": "dft", "known_error": "In our tests on 150 semiconductors to which it gave 1 to 4 eV, HSE06 missed the measured gap by 0.3 eV on average, and was up to about 1 eV too narrow in ionic ones."}, "notes": ["In our tests on 16 gaps under 4 eV, HSE06 with the coupling was 0.2 eV narrower than measured on average, and it can be 1 eV narrower in an ionic crystal."], "structure": {"origin_choice": 2, "cell": {"a": 4.746, "c": 9.325}, "sites": [["Ba", "2c", 0.25, 0.25, 0.3706], ["Ca", "2a", 0.75, 0.25, 0], ["As", "2c", 0.25, 0.25, 0.8191], ["F", "2b", 0.75, 0.25, 0.5]], "relaxed_in": "r²SCAN+rVV10", "starting_structure": "a calculated one from the Alexandria database"}, "values": {"band_gap_eV": 2.18, "gap_type": "indirect", "valence_top_at": "Z", "conduction_bottom_at": "M", "least_direct_gap_eV": 2.42, "least_direct_gap_at": "M", "band_gap_with_spin_orbit_eV": 2.1}, "ground_state": {"method": "r²SCAN+rVV10", "program": "dft", "energy_above_hull_meV_per_atom": 70, "band_gap_eV": 1.77, "magnetic_order": "none"}, "notes_on_the_results": {"notes": ["The gap with spin–orbit coupling is HSE06's, less the 0.08 eV that the coupling takes from the gap in r²SCAN on this structure."]}, "run_times": {"this_property": ["HSE06 single point with band energies (8 atoms, 75 k-points, bands at 5 k-points): 17 s on 16 vCPUs (AMD EPYC).", "r²SCAN single point, 2 runs (8 atoms): 4 s (75 k-points) and 12 s (192 k-points) on 4 vCPUs (AMD EPYC).", "r²SCAN single point with band energies, 2 runs (8 atoms, 75 k-points): 9 s (bands at 20 k-points) and 17 s (bands at 59 k-points) on 4 vCPUs (AMD EPYC).", "r²SCAN+SOC single point with band energies (8 atoms, 75 k-points, with a search for the band edges over many further k-points): 9 s on 16 vCPUs (AMD EPYC).", "Together these used 9.7 vCPU-minutes.", "Of these, the runs added for a study of the band edges with spin–orbit coupling (methods run: r²SCAN, r²SCAN+SOC) used 5.2 vCPU-minutes.", "A calculation may also rest on runs that weren't added for it."]}}